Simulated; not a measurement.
{"formula": "YbGa5", "space_group": "I4/mmm", "property": "Seebeck coefficient against doping and temperature", "of": {"carriers": "electrons"}, "method": {"name": "Boltzmann equation at a constant relaxation time, on HSE06's bands with spin–orbit coupling, as our own script fitted them to its levels and r²SCAN's", "program": "The DFT code and BoltzTraP2 26.3.1", "known_error": "In our tests on five undoped semimetals at 300 K, it had the wrong sign in two, and missed the measured coefficients by 8 to 79 μV/K, while it gave another, Fe₂VAl, a false gap of about 1 eV. In later tests with the DFT code on ScAs and WSi₂, whose bands overlap by over 1 eV, it had the right signs, and missed their small coefficients by up to 7 μV/K. Our only test on a doped crystal whose bands overlap by over 0.1 eV in r²SCAN was Cu₃SbSe₄, which is really a semiconductor, and there it missed measured coefficients by up to 370 μV/K."}, "notes": ["Each mass is that of one parabolic band with as many electrons and the same conductivity or Seebeck coefficient. Those are of the electrons alone, and count the undoped crystal's own among them.", "The values without an axis are for grains of all orientations side by side.", "While one sign of carrier conducts, the coefficient depends on how the relaxation time changes with energy, and not on its length. The second set of values has scattering in proportion to the density of states, which in doped crystals missed measurements by more, nearly always falling short, and sometimes had the wrong sign. Among undoped semimetals it had the measured sign in CoSi, NbP, NbAs, TaAs and ScAs, but on r²SCAN's bands not in Fe₂VAl.", "Doping only moves the Fermi level in the static crystal's bands, which is crude at 10²¹ per cm³. Phonon drag and polarons are left out, and whether the crystal can be so doped or so heated isn't calculated.", "The remaining notes are on the crystal's structure and ground state.", "r²SCAN binds trivalent Yb too weakly, by about 0.6 eV for each Yb atom beyond its usual error, and divalent YbCl₂ by 0.4, in our tests against measurement. It also puts Yb's filled 4f levels too high, which narrows the gap of a compound of divalent Yb or closes it."], "caution": "Some of these results are doubtful; see the notes after them.", "values": {"seebeck_coefficient_microvolt_per_K": null}, "structure": {"cell": {"a": 4.238, "c": 25.854}, "sites": [["Yb", "4e", 0, 0, 0.1472], ["Ga", "4d", 0, 0.5, 0.25], ["Ga", "4e", 0, 0, 0.3059], ["Ga", "4e", 0, 0, 0.3991], ["Ga", "8g", 0, 0.5, 0.0474]], "relaxed_in": "r²SCAN", "starting_structure": "a calculated one from the Materials Project"}, "ground_state": {"method": "r²SCAN", "program": "dft", "energy_above_hull_meV_per_atom": 5, "magnetic_order": "none"}, "notes_on_the_results": {"notes": ["The interpolation misses further points by about 20 meV, which is more than our check allows. So the figures are only a guide, and aren't counted as this crystal's values.", "The bands are r²SCAN's, corrected by a fit to HSE06's own levels at 48 k-points. Near the edges the fit misses a point that is left out of it by about 20 meV, on average.", "The bands have an overlap of 2.00 eV, against an overlap of 0.96 eV in r²SCAN with spin–orbit coupling. A narrow gap or an overlap can change much with the method, and these results with it. HSE06 places f bands only roughly, so these results would be unreliable if the narrow f bands of Yb lay near a band edge, which this calculation doesn't tell.", "Within 0.3 eV of their bottom, the conduction bands have minima at a point near k = (0.43, 0.42, 0.49) (one valley). Here k is in the reciprocal axes of the conventional cell. Valleys with a barrier of under 15 meV between them count as one.", "BoltzTraP2 interpolated the bands from 708 k-points that symmetry leaves distinct, and misses further points in and around the overlap by about 20 meV.", "If the real crystal has a gap, even HSE06 may leave it too narrow or closed, since the structure was relaxed without one, which can move the bonds that set it.", "The undoped crystal's own electrons and holes change the coefficient by 10 μV/K or more up to 10²¹ per cm³ at 300 K, up to 10²¹ at 600 K and up to 10²¹ at 900 K, and the second set's often at heavier doping and lower temperature too. Those values, of which some even have their sign reversed, hang on the overlap, and on giving electrons and holes the same relaxation time.", "The undoped values hang on the overlap, and the coefficient above all on the assumption that electrons and holes have the same relaxation time.", "No doping that was calculated gives the coefficient the carriers' own sign, so they have no power factor.", "The remaining notes are on the crystal's structure and ground state.", "Spin–orbit coupling takes the ground state's density of states at the Fermi level from 0.29 to 0.43 per eV per atom."]}, "run_times": {"this_property": ["r²SCAN+SOC single point with band energies, 19 runs (12 atoms, 256 k-points): from 17 s (bands at 12 k-points) to 40 s (bands at 48 k-points) on 16 vCPUs, summing to 9.4 min.", "Gaussian-process model of a hybrid's correction to the bands, 4 runs: 2 s each on 4 vCPUs (Intel Xeon), summing to 8 s.", "HSE06+SOC single point with band energies, 6 runs (12 atoms, 25 k-points, light settings): from 4.3 min (bands at 6 k-points) to 12 min (bands at 9 k-points) on 32 vCPUs, summing to 41 min.", "BoltzTraP2, band interpolation and Boltzmann transport (12 atoms, 25 bands, 708 irreducible k-points): 32 s on 4 vCPUs (Intel Xeon).", "BoltzTraP2, band interpolation and search for valleys (12 atoms, 25 bands, 708 irreducible k-points): 19 s on 4 vCPUs (Intel Xeon).", "Together these used 24 vCPU-hours."]}}